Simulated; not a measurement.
{"formula": "Ba2Zn2SbAsF2", "space_group": "P4mm", "property": "Raman spectrum", "method": {"name": "harmonic modes at Γ, from force constants, Born charges and Raman tensors by perturbation theory in r²SCAN, with Placzek's formula for a powder's areas at 532 nm and 300 K, off resonance", "program": "The DFT code, with our own scripts for the modes, their symmetries and their areas", "known_error": "In our tests on 40 insulators, half of 110 measured Raman lines were met within 1.4%, and nine in ten within 7%."}, "notes": ["Strongest means of largest area. Widths aren't calculated, and a narrow line may stand taller.", "Only a few kinds of bond are examined in naming a mode's motion, so it may also stretch others.", "Stability away from Γ wasn't calculated.", "The remaining notes are on the crystal's structure and ground state.", "With spin–orbit coupling a gap in r²SCAN is usually too narrow, so it needn't be nearer the real one than the gap without."], "caution": "Some of these results are doubtful; see the notes after them.", "values": {"lines_allowed_by_symmetry": 14, "strongest_line_cm-1": null, "strongest_line_percent_of_area": null, "strongest_line_efficiency_1e-9_per_cm_per_sr": null, "total_efficiency_1e-9_per_cm_per_sr": null, "lines": [{"frequency_cm-1": 41, "symmetry": "E", "area_percent_of_strongest": null, "kinetic_energy_and_motion": "As 35%, Sb 31%, Zn 25%"}, {"frequency_cm-1": 65, "symmetry": "E", "area_percent_of_strongest": null, "kinetic_energy_and_motion": "Ba 44%, Zn 36%"}, {"frequency_cm-1": 74, "symmetry": "A1", "area_percent_of_strongest": null, "kinetic_energy_and_motion": "Ba 51%, Sb 22%"}, {"frequency_cm-1": 90, "symmetry": "E", "area_percent_of_strongest": null, "kinetic_energy_and_motion": "Ba 86%"}, {"frequency_cm-1": 124, "symmetry": "E", "area_percent_of_strongest": null, "kinetic_energy_and_motion": "As 47%, Zn 40%; stretches Zn–As"}, {"frequency_cm-1": 124, "symmetry": "B1", "area_percent_of_strongest": null, "kinetic_energy_and_motion": "Zn 100%"}, {"frequency_cm-1": 127, "symmetry": "A1", "area_percent_of_strongest": null, "kinetic_energy_and_motion": "Ba 87%"}, {"frequency_cm-1": 153, "symmetry": "E", "area_percent_of_strongest": null, "kinetic_energy_and_motion": "Zn 71%, Sb 26%"}, {"frequency_cm-1": 161, "symmetry": "A1", "area_percent_of_strongest": null, "kinetic_energy_and_motion": "Sb 43%, As 42%"}, {"frequency_cm-1": 195, "symmetry": "A1", "area_percent_of_strongest": null, "kinetic_energy_and_motion": "Zn 55%, As 21%, F 16%; stretches Zn–As"}, {"frequency_cm-1": 200, "symmetry": "E", "area_percent_of_strongest": null, "kinetic_energy_and_motion": "F 88%; stretches Ba–F"}, {"frequency_cm-1": 202, "symmetry": "B1", "area_percent_of_strongest": null, "kinetic_energy_and_motion": "F 100%; stretches Ba–F"}, {"frequency_cm-1": 249, "symmetry": "E", "area_percent_of_strongest": null, "kinetic_energy_and_motion": "F 98%; stretches Ba–F"}, {"frequency_cm-1": 261, "symmetry": "A1", "area_percent_of_strongest": null, "kinetic_energy_and_motion": "F 76%; stretches Ba–F"}], "optical_modes_by_where_symmetry_allows_them": {"Raman": "2B1", "Raman and infrared": "5A1 + 7E"}, "mean_electronic_permittivity": null}, "structure": {"cell": {"a": 4.335, "c": 9.716}, "sites": [["Ba", "1a", 0, 0, 0], ["Ba", "1b", 0.5, 0.5, 0.3121], ["Zn", "2c", 0.5, 0, 0.6757], ["Sb", "1a", 0, 0, 0.507], ["As", "1b", 0.5, 0.5, 0.8268], ["F", "2c", 0.5, 0, 0.1579]], "relaxed_in": "r²SCAN", "starting_structure": "a calculated one from the Open Quantum Materials Database"}, "ground_state": {"method": "r²SCAN", "program": "dft", "energy_above_hull_meV_per_atom": 10, "magnetic_order": "none"}, "notes_on_the_results": {"notes": ["In r²SCAN the crystal has almost no gap, so any laser would be in resonance.", "In r²SCAN the least direct gap is only 0.13 eV, under our limit of 0.3 eV, below which the response to a field may not be converged.", "In r²SCAN the least direct gap is only 0.13 eV, under our limit of 0.7 eV, below which a response of third order depends strongly on the gap, and may not be converged. So the lines' areas, the permittivity and any longitudinal frequency are unsettled, and nothing that rests on them counts as a value.", "Its lines under 50 cm⁻¹ aren't counted among the strongest, in the shares or in the efficiencies. They lie close to the laser's own line, and their areas go nearly as the inverse square of an unsure frequency. As calculated, and in percent of the strongest line above 50 cm⁻¹, the area is under 1 at 41 cm⁻¹.", "By the unsettled areas, the line of largest area above 50 cm⁻¹, at 195 cm⁻¹ and of symmetry A1, has an efficiency of 62287 × 10⁻⁹ per cm and steradian, and 24% of the area of all the transverse lines above 50 cm⁻¹. Together, they have 256031 × 10⁻⁹ per cm and steradian.", "The line at 127 cm⁻¹ is 92% as strong as the strongest, so a small error could make them change places.", "In the vibration at 195 cm⁻¹, with the largest move of an atom taken as 0.1 Å, the first-order changes of length include +0.10 Å for Zn–As (2.62 Å long), −0.06 to +0.06 Å for Ba–F (2.63 to 2.66 Å long), −0.08 Å for Zn–Sb (2.72 Å long), −0.04 Å for Ba–As (3.50 Å long) and +0.02 Å for Ba–Sb (3.60 Å long).", "For the three strongest lines above 50 cm⁻¹ by the unsettled areas, the sites with at least 15% of the kinetic energy are: Zn (55%), As (21%) and F (16%) in the A1 line at 195 cm⁻¹; Ba1 (45%) and Ba2 (42%) in the A1 line at 127 cm⁻¹; Sb (43%) and As (42%) in the A1 line at 161 cm⁻¹. An element's sites are numbered in the structure's order.", "With a least direct gap of only 0.13 eV in r²SCAN, the Raman strengths are rough, and in our test a gap of 1.2 eV gave ZnO the wrong strongest line. They grow fast as a gap narrows, so any error in the gap shows in them, and a laser of 2.33 eV that is near the real gap, or above it, gives other strengths, by resonance.", "Polar modes are given at their transverse frequencies, with only the Raman area that is scattered within about 15 cm⁻¹ of those. Their longitudinal and oblique waves scatter at other frequencies, up to 338 cm⁻¹, and are left out of the lines, the total and the shares.", "Spin–orbit coupling, which this spectrum leaves out, closes the crystal's calculated gap, and if it closes the real one these values don't hold.", "The remaining notes are on the crystal's structure and ground state.", "In r²SCAN, a gap as narrow as this crystal's is often half the real one, or less."]}, "run_times": {"this_property": ["r²SCAN DFPT Γ-point phonons with their ground state, 2 runs (8 atoms): 1.9 min (196 k-points) and 3.0 min (784 k-points) on 16 vCPUs (Intel Xeon).", "r²SCAN DFPT Γ-point phonons, permittivity and Born charges with their ground state (8 atoms, 196 k-points, 2,500-point k-mesh for the density and further k-points of its own for the field's response): 3.1 min on 16 vCPUs (Intel Xeon).", "r²SCAN DFPT Raman tensors and χ⁽²⁾ with their ground state (8 atoms, 108 k-points, 5,445-point k-mesh for the density and further k-points of its own for the field's response): 11 min on 16 vCPUs (Intel Xeon).", "Together these used 5.0 vCPU-hours."]}}